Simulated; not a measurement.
{"material": "P6₃/mcm Sc₅Si₃(10-10) on Pm-3m BaNbO₃(110)", "family": "joints between two conductors", "design": {"substrate": "BaNbO3", "film": "Sc5Si3", "fit": 1}, "method": "One abrupt interface between two stoichiometric slabs in vacuum, at 0 K, with the film strained to the substrate. Indices are on the axes of each space group's standard setting. Each crystal was relaxed beforehand in r²SCAN+rVV10 in VASP. The learned potential PET-MAD ranked its faces and endings, and with D3 chose the arrangement, and but for magnetic metals and some other magnets set the film's thinning and inner displacements and each slab's far face, which DFT holds as they are. r²SCAN+rVV10 in our DFT code (PAW, 480 eV, dipole correction) relaxed up to 6 Å on each side of the interface, and the same atoms of each slab alone, for up to three pairs of endings. The values are those of the pair with the highest work of separation less the cost of its two cuts, which is the potential's less what the bare slabs gain in DFT.", "check_against_measurements": {"summary": "The works were compared with published values for 30 pairs. The 6 pairs of solid elements, whose values rest on estimated surface energies, were 0.27 J/m² off (root mean square), but the 24 of a metal on a carbide, nitride or boride, mostly measured as liquid drops and then raised by 28% (the median by which the solid metals' calculated surface energies exceed their liquids' measured surface tensions), were 1.3 J/m² too high on average, and their differences hardly beat predicting none (1.15 against 1.26 J/m²). The work functions of 41 faces, nearly all of elements, were 0.31 eV off, and 0.11 eV too low on average. Works between other compounds, and the distance, are unchecked. About a fifth of the library was added after this comparison: most of its magnets, ordered alloys and semimetals, every crystal of over 24 atoms, and those with Pr, Nd or a noble gas.", "properties": {"work of separation": {"bar": "missed, with an error in a change of 1.18 J/m², against a bar of 0.45 and 1.44 for predicting no change", "least_change_taken_as_resolved": "1.45 J/m²"}, "contact potential": {"bar": "missed, with an error in a change of 0.41 eV, against a bar of 0.30 and 0.82 for predicting no change", "least_change_taken_as_resolved": "0.45 eV"}}}, "warnings": ["BaNbO₃ is taken to have no magnetic order, and so has no spin here, whether or not r²SCAN would give it a moment.", "Nothing tests how far the two crystals would react in time, or whether this interface could be grown. Other faces, endings or oxygen contents can give very different values."], "caution": "Some of these results are doubtful; see the notes after them.", "substrate": {"formula": "BaNbO3", "space_group": "Pm-3m", "lattice_lengths_A": [4.087, 4.087, 4.087], "face": "(110)", "cells_in_the_ending": 1, "outer_planes_before_relaxing": "O, BaNbO at 1.4 Å, O₂ at 2.9 Å (the cut goes through a plane of O₂, and leaves it partly filled, with O)", "on_the_relaxed_bare_face": "each element's outermost atom lies at a depth of 0.0 Å for O, 1.1 Å for Ba and 1.2 Å for Nb", "bare_work_function_eV": 3.05}, "film": {"formula": "Sc5Si3", "space_group": "P6_3/mcm", "lattice_lengths_A": [7.882, 7.882, 5.826], "face": "(10-10)", "cells_in_the_ending": 1, "outer_planes_before_relaxing": "Sc₂, Sc₂ at 0.6 Å, Si₂ at 1.0 Å, Si₂ at 2.5 Å", "on_the_relaxed_bare_face": "each element's outermost atom lies at a depth of 0.0 Å for Sc and 0.6 Å for Si", "note": "The lattice lengths are the unstrained crystal's, and the bare levels the strained film's.", "bare_work_function_eV": 3.16}, "fit": "1 cell of Sc₅Si₃(10-10) on 2 of BaNbO₃(110), with [0001] along [1-10], in 47.2 Å² and 72 atoms; the film is strained by +3.7% and −0.8% in the plane and −0.7% along its normal", "values": {"work_of_separation_J_per_m2": 2.24, "shortest_distance_across_A": 2.02, "contact_potential_eV": 0.12}, "standard_errors": {}, "definitions": {"work_of_separation_J_per_m2": "The energy to part the interface into two relaxed slabs, with the film still strained.", "shortest_distance_across_A": "The shortest distance between an atom of the substrate and one of the film.", "contact_potential_eV": "The film's work function less the substrate's, on the bare faces that join."}, "search": ["the learned potential PET-MAD, with D3's dispersion, relaxed 30 placings of 3 pairs of endings, and has a work of separation of 2.35 J/m² for this one", "BaNbO₃ ends, before relaxing and in one cell of its face, in O, BaNbO at 1.4 Å, O₂ at 2.9 Å (the cut goes through a plane of O₂, and leaves it partly filled, with O)", "Sc₅Si₃ ends, before relaxing and in one cell of its face, in Sc₂, Sc₂ at 0.6 Å, Si₂ at 1.0 Å, Si₂ at 2.5 Å"], "other_endings": ["in the same DFT with Sc₅Si₃ ending in Sc₂Si₂, Sc₂ at 1.6 Å, Sc₂ at 2.3 Å, Si₂ at 2.7 Å, which ranks 0.34 J/m² behind: contact potential +0.25 eV and work of separation 1.88 J/m², with a bare work function of 3.29 eV for Sc₅Si₃ and Si–O nearest across (its joined cell's furthest atom, of O, moved 1.60 Å; less sure, for a rearranged joined cell)", "in the same DFT with Sc₅Si₃ ending in Si₂, Sc₂ at 0.4 Å, Sc₂ at 1.0 Å, Sc₂Si₂ at 2.7 Å, which ranks 0.42 J/m² behind: contact potential +1.57 eV and work of separation 1.83 J/m², with a bare work function of 4.62 eV for Sc₅Si₃ and Si–O nearest across (its joined cell's furthest atom, of O, moved 0.65 Å)"], "bonding": "shortest distance across 2.02 Å (Sc–O, the film's atom first); contacts within 1.17 times their covalent radii and 0.7 Å of both atoms' shortest: Sc–O 12.7 per nm² at 2.02–2.57 Å, Si–Ba 2.1 per nm² at 3.64 Å", "structure": {"cell_A": [[0.0, 5.78, 0.0], [-8.174, 0.0, 0.0], [0.0, 0.0, 38.4]], "symbols": "O Ba Nb O O O Ba Nb O O O Ba Nb O O O Ba Nb O O O Ba Nb O O O Ba Nb O O O Ba Nb O O O Ba Nb O O Sc Sc Si Si Sc Sc Sc Sc Si Si Si Si Sc Sc Sc Sc Sc Sc Si Si Sc Sc Sc Sc Si Si Si Si Sc Sc Sc Sc", "substrate_atoms": 40, "positions_from_the_learned_potential_A": [[-2.04, 1.56, 7.01], [-4.09, 2.95, 8.09], [-2.05, 0.18, 8.21], [-4.08, 5.77, 8.25], [-2.04, 4.27, 9.61], [-2.04, 1.36, 9.78], [-4.09, 5.75, 11.1], [-2.04, 2.89, 11.1], [-4.09, 2.89, 11.1], [-2.04, 1.44, 12.57], [-2.04, 4.34, 12.57], [-4.1, 2.88, 14.02], [-2.05, 0.0, 14.01], [-4.09, 0.01, 14.0], [-2.07, 4.31, 15.45], [-2.05, 1.48, 15.45], [-4.05, 0.05, 16.86], [-2.05, 2.9, 16.95], [-4.09, 2.86, 17.05], [-2.12, 2.98, 18.89], [-6.13, 1.56, 7.01], [-0.0, 2.95, 8.09], [-6.13, 0.18, 8.21], [-8.17, 5.77, 8.25], [-6.13, 4.27, 9.61], [-6.13, 1.36, 9.78], [-0.0, 5.75, 11.1], [-6.13, 2.89, 11.1], [-8.17, 2.89, 11.1], [-6.13, 1.44, 12.57], [-6.13, 4.34, 12.57], [-8.17, 2.88, 14.0], [-6.12, 5.77, 14.02], [-8.17, 5.77, 13.99], [-6.09, 4.27, 15.4], [-6.14, 1.41, 15.5], [-8.17, 5.76, 16.73], [-6.23, 2.92, 16.97], [-0.04, 2.92, 16.9], [-5.96, 4.51, 18.15], [-2.99, 0.06, 31.39], [-7.91, 2.96, 31.38], [-0.31, 0.05, 31.26], [-2.42, 2.94, 31.26], [-6.45, 0.05, 29.66], [-4.45, 2.94, 29.66], [-1.36, 1.5, 29.07], [-1.37, 4.39, 29.07], [-7.02, 2.94, 28.78], [-3.87, 0.06, 28.79], [-7.93, 0.06, 27.23], [-2.97, 2.95, 27.23], [-5.45, 1.5, 26.85], [-5.45, 4.39, 26.86], [-0.38, 2.94, 26.25], [-2.35, 0.06, 26.25], [-7.53, 0.05, 24.6], [-3.37, 2.95, 24.6], [-4.55, 0.05, 24.6], [-6.35, 2.96, 24.6], [-2.34, 0.07, 22.98], [-0.38, 2.92, 22.95], [-5.43, 1.52, 22.35], [-5.45, 4.39, 22.32], [-2.98, 2.95, 21.99], [-7.93, 0.07, 21.97], [-3.79, 0.08, 20.46], [-7.03, 2.91, 20.49], [-1.34, 1.5, 20.13], [-1.37, 4.41, 20.19], [-4.37, 3.1, 19.29], [-6.4, 0.03, 19.6]], "relaxed_positions_A": [[-2.04, 1.56, 7.01], [-4.09, 2.95, 8.09], [-2.05, 0.18, 8.21], [-4.08, 5.77, 8.25], [-2.04, 4.27, 9.61], [-2.04, 1.36, 9.78], [-4.09, 5.75, 11.1], [-2.04, 2.89, 11.1], [-4.09, 2.89, 11.1], [-2.04, 1.44, 12.57], [-2.04, 4.34, 12.57], [-4.09, 2.89, 14.0], [-2.05, 0.0, 14.01], [-4.09, 0.01, 14.0], [-2.08, 4.29, 15.45], [-2.07, 1.47, 15.45], [-4.08, 0.04, 16.87], [-2.05, 2.89, 16.95], [-4.11, 2.89, 17.13], [-2.13, 2.94, 18.92], [-6.13, 1.56, 7.01], [-0.0, 2.95, 8.09], [-6.13, 0.18, 8.21], [-8.17, 5.77, 8.25], [-6.13, 4.27, 9.61], [-6.13, 1.36, 9.78], [-0.0, 5.75, 11.1], [-6.13, 2.89, 11.1], [-8.17, 2.89, 11.1], [-6.13, 1.44, 12.57], [-6.13, 4.34, 12.57], [-8.18, 2.88, 13.98], [-6.12, 5.78, 14.0], [-8.17, 5.77, 13.99], [-6.08, 4.25, 15.38], [-6.13, 1.43, 15.51], [-8.15, 5.78, 16.7], [-6.24, 2.95, 16.93], [-0.03, 2.89, 16.9], [-6.05, 4.52, 18.14], [-2.96, 0.01, 31.48], [-7.89, 2.91, 31.48], [-0.29, 0.01, 31.35], [-2.4, 2.9, 31.35], [-6.43, 0.01, 29.75], [-4.42, 2.9, 29.75], [-1.34, 1.46, 29.17], [-1.34, 4.35, 29.16], [-7.0, 2.9, 28.88], [-3.85, 0.01, 28.88], [-7.91, 0.01, 27.33], [-2.95, 2.9, 27.32], [-5.42, 1.46, 26.94], [-5.43, 4.35, 26.95], [-0.35, 2.9, 26.34], [-2.32, 0.02, 26.34], [-7.5, 0.01, 24.7], [-3.35, 2.91, 24.69], [-4.53, 0.01, 24.69], [-6.32, 2.92, 24.69], [-2.3, 0.02, 23.04], [-0.35, 2.89, 23.04], [-5.36, 1.47, 22.44], [-5.45, 4.34, 22.37], [-2.94, 2.93, 22.07], [-7.91, 0.08, 22.03], [-3.8, 0.02, 20.5], [-6.99, 2.8, 20.6], [-1.41, 1.47, 20.19], [-1.36, 4.35, 20.24], [-4.37, 3.01, 19.35], [-6.38, -0.0, 19.69]], "largest_force_eV_per_A": 0.046}, "notes_on_the_results": {"warnings": ["The joined cell has rearranged, moving an atom of O in BaNbO₃ by 1.5 Å, and another search could end elsewhere."]}, "run_times": ["structure search with the learned potential PET-MAD and D3 (72 atoms): 190 s on 16 vCPUs (AMD EPYC).", "r²SCAN+rVV10 relaxation of a slab in our DFT code, 7 runs (32 to 72 atoms): 25 to 145 s each on 16 vCPUs (AMD EPYC).", "r²SCAN+rVV10 single point of a slab in our DFT code, 7 runs (32 to 72 atoms): 18 to 85 s each on 16 vCPUs (AMD EPYC, Intel Xeon)."]}